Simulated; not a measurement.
{"formula": "Mn2FeRu", "space_group": "I4/mmm", "property": "relaxed structure and formation energy", "method": {"name": "r²SCAN", "program": "dft", "known_error": "On magnetic metals in our tests, it missed measured formation enthalpies by 0.08 eV per atom and volumes by 2% on average. Its competing phases and elements may have used any of our builds. Put on one zero, their energies agreed within 0.13 meV per atom in nine of ten, but about one magnetic run in fifty ended in another state."}, "notes": ["A learned potential took the relaxation's first steps, and DFT finished it. No distortion of lower symmetry was looked for, except any that an order of spins or orbitals brings, so the crystal may be unstable against one.", "The hull is built from a list of measured and predicted phases of these elements, in the same method. Most of those were relaxed by a learned potential and then loosely by DFT, which in a few left the potential's cell as it was.", "In our tests the cohesive energies of 22 transition metals missed by 0.4 eV per atom on average, and a compound carries its elements' errors in proportion.", "The states at the Fermi level are averaged over about 0.1 eV.", "The formation energy is relative to antiferromagnetic δ-Mn (lower in r²SCAN than its usual form), ferromagnetic bcc Fe and hcp Ru.", "Our list of phases has no other structure of this formula, so none was compared.", "r²SCAN puts the magnetic metals Cr, Fe and Co too low in energy beside many of their compounds, so one that has been made can seem unstable, most of all where that element is among its competing phases. In our tests, the formation energies of CoSb, Co₂P, Zr₂Co, HfCo₂, FeGe, FeSi and Cr₃Si lay about 0.1 to 0.2 eV per atom above measured ones, but those of Pt's alloys with Cr or Fe (CrPt₃, FePt, FePt₃ and Fe₃Pt) lay about as far below.", "r²SCAN can give a metal moments that are too large, or that the real one lacks, and can choose the wrong order.", "r²SCAN's large moments on Mn made several metals' volumes over 5% too large in our tests."], "caution": "Some of these results are doubtful; see the notes after them.", "values": {"formation_energy_eV_per_atom": -0.03, "energy_above_hull_meV_per_atom": 76, "cohesive_energy_eV_per_atom": 4.38, "band_gap_eV": 0.0, "states_at_fermi_level_per_eV_per_atom": 0.81, "unenhanced_sommerfeld_coefficient_mJ_per_K2_per_mol_of_atoms": 1.91, "density_g_per_cm3": 8.5, "volume_Å3_per_atom": 13.03, "magnetic_order": "antiferromagnetic", "kind_of_order_is_decided_in_this_method": true, "net_moment_μB_per_formula_unit": 0.0, "dimensions_of_bonding": 3, "is_polar": false, "nearest_neighbours_Å": {"Fe–Ru": 2.6, "Mn–Mn": 2.6}, "neighbours": {"Mn": "4 Mn at 2.60 Å, 4 Fe at 2.66 Å and 4 Ru at 2.66 Å [cuboctahedron]", "Fe": "4 Ru at 2.60 Å and 8 Mn at 2.66 Å [cuboctahedron]", "Ru": "4 Fe at 2.60 Å and 8 Mn at 2.66 Å [cuboctahedron]"}, "shortest_distances_of_other_pairs_Å": {"Fe–Fe": 3.68, "Ru–Ru": 3.68}, "lowest_mixture_of_other_formulas": [{"formula": "Mn3Ru", "space_group": "P4/mmm", "share_of_atoms": 0.5, "formation_energy_eV_per_atom": -0.151, "structure_is_from": "our own calculations"}, {"formula": "MnRu", "space_group": "Pm-3m", "share_of_atoms": 0.25, "formation_energy_eV_per_atom": -0.122, "structure_is_by_analogy": true}, {"formula": "Fe", "share_of_atoms": 0.25}], "energy_above_that_mixture_meV_per_atom": 76}, "structure": {"cell": {"a": 3.676, "c": 7.714}, "sites": [["Mn", "4d", 0, 0.5, 0.25], ["Fe", "2a", 0, 0, 0], ["Ru", "2b", 0, 0, 0.5]], "relaxed_in": "r²SCAN", "before_relaxation": {"source": "a calculated one from the Alexandria database", "space_group": "I4/mmm", "cell": {"a": 3.63, "c": 7.288}, "sites": [["Mn", "4d", 0, 0.5, 0.25], ["Fe", "2a", 0, 0, 0], ["Ru", "2b", 0, 0, 0.5]]}}, "notes_on_the_results": {"notes": ["In its magnetic order, a distortion strains the crystal by up to 2.7%, which is averaged out in the structure that is given."]}, "run_times": {"relaxation_and_ground_state": ["The learned potential PET-OMat, first guess at the structure, which DFT may not use (4 atoms): 8 s on 4 vCPUs (Intel Xeon).", "r²SCAN single point, 19 runs (spin-polarised): from 7 s (4 atoms, 200 k-points) to 77 s (8 atoms, 432 k-points, light settings) on 4 vCPUs (Intel Xeon), summing to 7.3 min.", "r²SCAN single point, 5 runs (8 atoms, spin-polarised): from 12 s (500 k-points, light settings) to 18 s (800 k-points) on 16 vCPUs (Intel Xeon), summing to 74 s.", "r²SCAN relaxation, 2 runs (4 atoms, spin-polarised): 27 s (9×9×9 k-mesh, 4 steps) and 62 s (800 k-points, 12 steps) on 4 vCPUs (Intel Xeon).", "r²SCAN relaxation, 7 runs (spin-polarised): from 14 s (4 atoms, 17×17×17 k-mesh, 6 steps) to 52 s (8 atoms, 360 k-points, 14 steps) on 16 vCPUs (Intel Xeon), summing to 3.3 min.", "r²SCAN single point, 3 runs (spin-polarised, light settings): from 36 s (4 atoms, 800 k-points) to 97 s (8 atoms, 400 k-points) on 4 vCPUs (Intel Xeon), summing to 3.4 min.", "r²SCAN single point with band energies (8 atoms, 880 k-points, bands at 342 k-points, spin-polarised): 26 s on 16 vCPUs (Intel Xeon).", "Together these used 2.1 vCPU-hours."]}}